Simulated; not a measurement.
{"title": "the first reaction of F₂ near the Si–Si dimer bond of (*Si)₂(*SiF)SiF, on Si(100)-(2×1), with one F on each dimer atom", "sort": "an etchant's first reaction at a bond", "process": "chemical etching, by neutral molecules or atoms in a vacuum, with no ions, light or solvent", "equation": "the surface + F₂(g) → F (on a further Si51 and a further Si56) + F (on its neighbour Si52), with the surface's Si51–Si56 parted", "notation": "A star marks an atom that is bound to the rest of the solid, a dot a dangling bond, and (g) one molecule or atom in the gas.", "surface": "Si(100)-(2×1), with one F on each dimer atom.", "molecules": ["F₂, fluorine"], "method": {"slab": "The slab was cut from the bulk crystal, with 7 atomic layers and an H-capped back. The lowest 2 layers and their H are held. For this record DFT relaxed all but the 32 held atoms of the slab's 80 (Si₅₆H₁₆F₈), in a periodic cell of 10.87 by 10.87 Å at 90° (1.18 nm²) that is 25 Å high.", "dft": "Plane-wave PAW DFT, with a cutoff of 570 eV (around which the plane waves fade out), a 2×2 mesh of k-points shifted from Γ by 0.5 and 0.5 of a step, Gaussian smearing of 0.01 eV and a dipole correction. Each gas is one molecule in a box, at the same cutoff. Structures were converged on r²SCAN+rVV10's own forces, to 0.03 eV/Å unless a doubt says otherwise, by our optimiser, in which a learned potential only chooses the next point. Each energy is then a single point with a search for lower electronic states, magnetic ones included. The values in HSE06-D3(BJ), rev-vdW-DF2 and RPBE are such single points on r²SCAN+rVV10's structures, and not those methods' own minima or saddles. RPBE has no dispersion term, so can put a state that dispersion binds, as it does a large adsorbed molecule, far too high.", "search": "Paths were searched with the potential PET-MAD (PET-MAD-S 1.6, learned from r²SCAN without spin), with D3(BJ) added. From 3 choices of reacting atoms it relaxed 80 poses with the bonds half made, tried to climb from 16 of them to saddles, and drove the bonds from 10 other starts, and found 10 paths, repeats included. The choices were of these sorts: end on; side on. 2 of the lowest paths were then tried in DFT. The record gives one that runs downhill from the gas if there is one, and otherwise the lowest, preferring those without side reactions. A lower path, or another reaction altogether, may exist. Any barrier between the gas and the path's start wasn't searched for in DFT. Beside those counts, a second search from 40 new starts, with another learned potential, offered DFT no further path. Paths that begin after some other reaction were refused. DFT also relaxed an adsorbed form that an earlier search had met on this surface, for this step or another. That gave the adsorbed complex.", "zero_point_terms": "They are harmonic, from the vibrations of 12 atoms at and around the reacting bonds, with all the others held.", "warnings": "The optimiser's points go through the program's interface for dynamics, which can warn of a trajectory's energy whenever the search jumps to an unrelated structure. A real change of electronic state at a given structure shows against its single point, and is then listed as a doubt."}, "known_errors": ["Where 17 saddles from the same search were set against experiments, mostly for small molecules on silicon and metals, r²SCAN+rVV10's energy from the gas was off by 0.38 eV on average (70% of their mean size), and too low in 16. Against seven measured activation energies of eliminations from silanes, halodisilanes and germanes in the gas, r²SCAN+rVV10 with zero-point terms was off by 0.18 eV on average (8%), and missed our mark on the changes between like reactions (0.28 eV off, or about 100% of their mean size). On those molecules ωB97M-V (7%) and CCSD(T) (5%) met our marks. The highest step of one atom's removal didn't predict the measured activation energies of eight whole etches of Si and SiO₂, and missed our mark. Three of those, all by halogens or their atoms, had a stage for which no path to a stable product was found, and the other five were off by 0.8 eV on average (about 80%).", "In a random 44 steps with a whole barrier, a harder search from another seed moved that by a mean 0.04 eV (3%), and lowered no highest saddle by over 0.05 eV, but in two it found only a barrier 0.3 or 0.5 eV (5 or 48%) higher. Of eight with a partial or stray path, it lowered one by 1.05 eV (75% of those barriers' mean). Of 11 with no barrier, it gave a saddle in one. ", "Energies are electronic ones, extrapolated to no smearing, with no zero-point, thermal or entropy terms and no spin–orbit coupling. They hold for this slab and coverage, and the slab's size wasn't varied for this case.", "Only this bond was searched, so the etchant may react more easily at another. "], "doubts": ["Some of these results are doubtful; see the notes after them."], "reacting_bonds": {"mechanism_searched": "A search for the cleavage of just this bond found no path from the whole etchant and surface. So this one asked only for one F–F bond's parting beside it, and the equation tells what followed.", "how_the_search_began": "side on", "bonds_to_break": ["F81–F82"], "pairs_that_the_search_drew_together": ["Si49–F81", "Si52–F82"], "bonds_free_to_break_or_stay": ["Si49–Si52"]}, "outcome": "No barrier was found along this path. DFT followed it downhill to the reacted state. It starts 0.14 eV below the reactants apart, with the gas's nearest atom 2.8 Å from one of the surface's. That took a rough scan of the bonds' lengths out of a shallow minimum, which rose by no more than 0.01 eV. The gas can also stay whole, as the adsorbed complex, and the barrier from that is unknown.", "values": [{"quantity": "barrier from the path's start to its end", "definition": "No saddle was found, in r²SCAN+rVV10. The other methods didn't test that.", "eV": {"r²SCAN+rVV10": 0.0}}, {"quantity": "adsorption energy", "definition": "The energy of the adsorbed complex less that of the reactants apart. It's negative where the gas binds, before it reacts. Only places near the reacting sites were searched.", "eV": {"r²SCAN+rVV10": -0.23, "HSE06-D3(BJ)": -0.03, "rev-vdW-DF2": -0.17, "RPBE": 0.18}, "agreement": "The slab's 3 methods with dispersion agree on the sign, and span 0.20 eV, or 87% of r²SCAN+rVV10's value. RPBE, without dispersion, has the opposite sign to r²SCAN+rVV10.", "zero_point_term_to_add_eV": {"r²SCAN+rVV10": 0.01}}, {"quantity": "reaction energy", "definition": "The energy of the path's end less that of the reactants apart. It's negative where the step releases energy. The product is the minimum in which this path ends, and may not be the lowest.", "eV": {"r²SCAN+rVV10": -6.77, "HSE06-D3(BJ)": -6.43, "rev-vdW-DF2": -6.41, "RPBE": -5.65}, "agreement": "The slab's 3 methods with dispersion agree on the sign, and span 0.36 eV, or 5% of r²SCAN+rVV10's value. RPBE, without dispersion, has the same sign as r²SCAN+rVV10.", "zero_point_term_to_add_eV": {"r²SCAN+rVV10": 0.05}}], "states": {"about": "All of these are r²SCAN+rVV10's, unless a key names another method. An atom's number is its place in the cell, and a bonded neighbour is any atom within about 1.3 times the sum of the covalent radii, which at a saddle can be a mere contact. Energies count from the surface before the step, with any arriving gas far away. Bader's charges are left out where their basins were doubtful, and on a slab with covalent bonds between like atoms, where their signs can mislead. Löwdin's are on another scale, and are too positive by the electrons that their orbitals miss, as their mean shows. A slab's gap and edges are those of the whole thin slab at its k-points, surface states and underside included, so they aren't the material's own. Those points omit Γ, so they can overstate even the slab's gap, and serve only to compare states. Where a molecule has no bound empty level, its LUMO is a state of its box. The dipole is the whole cell's, and is positive where its positive end is on top.", "in_order": [{"state": "the surface before the step", "is": "a minimum", "lengths_Å": {"Si49–Si52": 2.42}, "bonded_neighbours_Å": {"Si49": "F73 1.60, Si48 2.35, Si41 2.35, Si52 2.42", "Si52": "F76 1.60, Si43 2.35, Si44 2.35, Si49 2.42"}, "loewdin_charges_e": {"Si49": 0.69, "Si52": 0.69, "mean of all atoms": 0.04}, "gap_eV": {"r²SCAN+rVV10": 1.42, "HSE06-D3(BJ)": 1.88}, "band_edges_from_the_vacuum_eV": {"r²SCAN+rVV10": {"highest_filled": -6.74, "lowest_empty": -5.32}, "HSE06-D3(BJ)": {"highest_filled": -7.12, "lowest_empty": -5.24}}, "dipole_e_Å": -1.01}, {"state": "the arriving gas", "is": "a molecule of F₂", "lengths_Å": {"F81–F82": 1.4}, "bonded_neighbours_Å": {"F81": "F82 1.40", "F82": "F81 1.40"}, "loewdin_charges_e": {"F81": 0.02, "F82": 0.02, "mean of all atoms": 0.02}, "homo_lumo_gap_eV": {"r²SCAN+rVV10": 4.73, "HSE06-D3(BJ)": 7.19}}, {"state": "the adsorbed complex", "is": "a minimum off the path, the lowest that was found with the gas whole, which may lie at another site", "energy_eV": -0.23, "lengths_Å": {"F81–F82": 1.42, "F81–Si41": 2.98, "F81–Si46": 3.03}, "bonded_neighbours_Å": {"Si41": "Si49 2.36, Si50 2.36, Si37 2.36, Si34 2.37", "Si46": "Si54 2.35, Si51 2.35, Si35 2.36, Si34 2.37", "F81": "F82 1.42", "F82": "F81 1.42"}, "loewdin_charges_e": {"Si41": -0.05, "Si46": -0.05, "F81": -0.02, "F82": 0.03, "mean of all atoms": 0.04}, "gap_eV": {"r²SCAN+rVV10": 0.51, "HSE06-D3(BJ)": 1.63}, "dipole_e_Å": -0.98}, {"state": "the path's start", "is": "a minimum", "energy_eV": -0.14, "lengths_Å": {"F81–F82": 1.4, "Si49–F81": 3.88, "Si52–F82": 3.57, "Si49–Si52": 2.43}}, {"state": "the path's end", "is": "a minimum", "energy_eV": -6.77, "lengths_Å": {"F81–F82": 2.72, "Si49–F81": 2.83, "Si52–F82": 3.88, "Si49–Si52": 2.44}, "bonded_neighbours_Å": {"Si49": "F73 1.60, Si41 2.34, Si48 2.37, Si52 2.44", "Si52": "F76 1.61, F81 1.67, Si43 2.39, Si49 2.44, Si44 2.57", "F81": "Si52 1.67", "F82": "Si56 1.79, Si51 1.80"}, "loewdin_charges_e": {"Si49": 0.68, "Si52": 1.05, "F81": -0.51, "F82": -0.39, "mean of all atoms": 0.04}, "gap_eV": {"r²SCAN+rVV10": 1.12, "HSE06-D3(BJ)": 1.56}, "dipole_e_Å": -1.03, "other_bonds_since_the_reactants": "Si51–F82, Si52–F81 and Si56–F82 formed, and Si51–Si56 parted"}]}, "structures": {"about": "Positions in Å of the reacting groups and the atoms that hold them, with the vacuum along +z. The minima and saddles are r²SCAN+rVV10's. The slab is periodic in its plane, so two bonded atoms may be printed a cell apart.", "the path's start": "Si41 4.13 6.74 13.72; Si43 4.02 1.42 13.73; Si44 6.74 4.13 13.72; Si48 1.42 4.02 13.73; Si49 3.22 4.94 14.94; Si51 2.21 0.50 14.93; Si52 4.94 3.22 14.94; Si56 0.50 2.21 14.93; F73 2.82 5.36 16.43; F76 5.37 2.82 16.42; F81 3.46 3.47 18.52; F82 2.73 2.62 17.68", "the path's end": "Si41 4.15 6.76 13.71; Si43 4.12 1.45 13.74; Si44 6.59 4.05 13.82; Si48 1.48 4.10 13.72; Si49 3.26 5.01 15.01; Si51 2.55 0.14 14.86; Si52 4.74 3.11 15.34; Si56 0.18 2.55 14.89; F73 2.70 5.54 16.41; F76 5.91 2.92 16.43; F81 3.55 2.55 16.37; F82 1.31 1.29 15.47"}, "notes_on_the_results": {"doubts": ["By the path's end, Si51–Si56 parted too. The search didn't ask for that, and the energies include it."]}, "run_times": ["search for the step's paths with the learned potential PET-MAD and D3(BJ), 2 runs (82 atoms): 446 to 3,356 s each on 16 vCPUs (AMD EPYC, Intel Xeon).", "starts for a second search with the learned potential PET-MAD and D3(BJ), 2 runs (82 atoms): 243 to 245 s each on 8 vCPUs (AMD EPYC, Intel Xeon).", "searches for saddles and their ends with a learned potential, and not DFT, 2 runs (82 atoms): 172 to 215 s each on one shared H100.", "r²SCAN+rVV10 relaxation, with the learned potential PET-MAD choosing the steps, 6 runs (80 to 82 atoms): 30 to 92 s each on 16 vCPUs (AMD EPYC, AMD EPYC 9755).", "r²SCAN+rVV10 single point, with a search for lower electronic states, 8 runs (80 to 82 atoms): 48 to 212 s each on 16 vCPUs (AMD EPYC, AMD EPYC 9755, Intel Xeon).", "r²SCAN+rVV10 relaxation of a molecule in the DFT code, with the learned potential PET-MAD choosing the steps (2 atoms): 16 s on 8 vCPUs (AMD EPYC).", "r²SCAN+rVV10 single point of a molecule in the DFT code, with a search for lower electronic states (2 atoms): 18 s on 8 vCPUs (AMD EPYC).", "r²SCAN+rVV10 search for saddles and their ends in the DFT code, with the learned potential PET-MAD choosing the steps, 2 runs (82 atoms): 684 to 1,557 s each on 16 vCPUs (AMD EPYC).", "search for the lowest product with the learned potential PET-MAD and D3(BJ) (82 atoms): 205 s on 16 vCPUs (Intel Xeon).", "rev-vdW-DF2 single point of a molecule in the DFT code, with a search for lower electronic states (2 atoms): 8 s on 8 vCPUs (AMD EPYC).", "RPBE single point of a molecule in the DFT code, with a search for lower electronic states (2 atoms): 5 s on 8 vCPUs (AMD EPYC).", "HSE06-D3(BJ) single point of a molecule in the DFT code, with a search for lower electronic states (2 atoms): 14 s on 8 vCPUs (AMD EPYC).", "ωB97M-V single point of a molecule in the DFT code, with a search for lower electronic states (2 atoms): 33 s on 8 vCPUs (AMD EPYC).", "rev-vdW-DF2 single point, with a search for lower electronic states, 3 runs (80 to 82 atoms): 35 to 99 s each on 16 vCPUs (AMD EPYC, Intel Xeon 6975P-C).", "RPBE single point, with a search for lower electronic states, 3 runs (80 to 82 atoms): 25 to 156 s each on 16 vCPUs (AMD EPYC, AMD EPYC 9755).", "HSE06-D3(BJ) single point, with a search for lower electronic states, 2 runs (80 to 82 atoms): 15 to 18 s each on one H200.", "ωB97M-V single point, with a search for lower electronic states, 2 runs (80 to 82 atoms): 35 to 39 s each on one H200.", "r²SCAN+rVV10 force constants by finite differences in the DFT code, 4 runs (80 to 82 atoms): 687 to 1,117 s each on 16 vCPUs (AMD EPYC 9755, Intel Xeon 6975P-C).", "r²SCAN+rVV10 force constants by finite differences in the DFT code (2 atoms): 20 s on 8 vCPUs (AMD EPYC).", "HSE06-D3(BJ) single point, with a search for lower electronic states (82 atoms): 18 s on one H100.", "rev-vdW-DF2 single points on 2 structures in the DFT code, with a search for lower electronic states (82 atoms): 267 s on 16 vCPUs (AMD EPYC 9755).", "RPBE single points on 2 structures in the DFT code, with a search for lower electronic states (82 atoms): 140 s on 16 vCPUs (Intel Xeon 6975P-C).", "HSE06-D3(BJ) single points on 2 structures in the DFT code, with a search for lower electronic states (82 atoms): 30 s on one H100.", "search for open lines to the bond with the learned potential PET-MAD and D3(BJ) (82 atoms): 371 s on 16 vCPUs (AMD EPYC).", "search for an intact product with the learned potential PET-MAD and D3(BJ) (82 atoms): 260 s on 16 vCPUs (AMD EPYC)."]}